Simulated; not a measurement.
{"material": "C2/m Ni₃Sn₄(100) on P6₃/mmc MnAs(10-10)", "family": "joints between two conductors", "design": {"substrate": "MnAs", "film": "Ni3Sn4", "fit": 1}, "method": "One abrupt interface between two stoichiometric slabs in vacuum, at 0 K, with the film strained to the substrate. Indices are on the axes of each space group's standard setting. Each crystal was relaxed beforehand in r²SCAN+rVV10 in VASP. The learned potential PET-MAD ranked its faces and endings, and with D3 chose the arrangement, and but for magnetic metals and some other magnets set the film's thinning and inner displacements and each slab's far face, which DFT holds as they are. r²SCAN+rVV10 in our DFT code (PAW, 480 eV, dipole correction) relaxed up to 6 Å on each side of the interface, and the same atoms of each slab alone, for up to three pairs of endings. The values are those of the pair with the highest work of separation less the cost of its two cuts, which is the potential's less what the bare slabs gain in DFT.", "check_against_measurements": {"summary": "The works were compared with published values for 30 pairs. The 6 pairs of solid elements, whose values rest on estimated surface energies, were 0.27 J/m² off (root mean square), but the 24 of a metal on a carbide, nitride or boride, mostly measured as liquid drops and then raised by 28% (the median by which the solid metals' calculated surface energies exceed their liquids' measured surface tensions), were 1.3 J/m² too high on average, and their differences hardly beat predicting none (1.15 against 1.26 J/m²). The work functions of 41 faces, nearly all of elements, were 0.31 eV off, and 0.11 eV too low on average. Works between other compounds, and the distance, are unchecked. About a fifth of the library was added after this comparison: most of its magnets, ordered alloys and semimetals, every crystal of over 24 atoms, and those with Pr, Nd or a noble gas.", "properties": {"work of separation": {"bar": "missed, with an error in a change of 1.18 J/m², against a bar of 0.45 and 1.44 for predicting no change", "least_change_taken_as_resolved": "1.45 J/m²"}, "contact potential": {"bar": "missed, with an error in a change of 0.41 eV, against a bar of 0.30 and 0.82 for predicting no change", "least_change_taken_as_resolved": "0.45 eV"}}}, "warnings": ["r²SCAN often makes a magnetic metal's moments too large, as it may MnAs's.", "Nothing tests how far the two crystals would react in time, or whether this interface could be grown. Other faces, endings or oxygen contents can give very different values."], "caution": "Some of these results are doubtful; see the notes after them.", "substrate": {"formula": "MnAs", "space_group": "P6_3/mmc", "lattice_lengths_A": [3.736, 3.736, 5.686], "face": "(10-10)", "cells_in_the_ending": 1, "outer_planes_before_relaxing": "As, Mn₂ at 1.1 Å, As at 2.2 Å", "on_the_relaxed_bare_face": "each element's outermost atom lies at a depth of 0.0 Å for As and 1.1 Å for Mn", "bare_work_function_eV": 4.9}, "film": {"formula": "Ni3Sn4", "space_group": "C2/m", "lattice_lengths_A": [12.135, 4.041, 5.201], "face": "(100)", "cells_in_the_ending": 1, "outer_planes_before_relaxing": "Ni, Sn at 0.8 Å, Sn at 2.0 Å, Ni at 2.5 Å", "on_the_relaxed_bare_face": "each element's outermost atom lies at a depth of 0.0 Å for Sn and 0.2 Å for Ni", "note": "The lattice lengths are the unstrained crystal's, and the bare levels the strained film's.", "bare_work_function_eV": 4.52}, "fit": "3 cells of Ni₃Sn₄(100) on 3 of MnAs(10-10), with [011] along [1-21-3], in 63.7 Å² and 90 atoms; the film is strained by +3.6% and −2.4% in the plane and −0.4% along its normal", "values": {"work_of_separation_J_per_m2": 1.59, "shortest_distance_across_A": 2.28, "contact_potential_eV": -0.38}, "standard_errors": {}, "definitions": {"work_of_separation_J_per_m2": "The energy to part the interface into two relaxed slabs, with the film still strained.", "shortest_distance_across_A": "The shortest distance between an atom of the substrate and one of the film.", "contact_potential_eV": "The film's work function less the substrate's, on the bare faces that join."}, "search": ["the learned potential PET-MAD, with D3's dispersion, relaxed 30 placings of 3 pairs of endings, and has a work of separation of 2.44 J/m² for this one", "MnAs ends, before relaxing and in one cell of its face, in As, Mn₂ at 1.1 Å, As at 2.2 Å", "Ni₃Sn₄ ends, before relaxing and in one cell of its face, in Ni, Sn at 0.8 Å, Sn at 2.0 Å, Ni at 2.5 Å", "the potential has no spin, and was given V in place of Mn", "in the search, magnetic MnAs kept its bulk's structure throughout"], "other_endings": ["in the same DFT with Ni₃Sn₄ ending in Sn, Ni at 0.5 Å, Ni at 1.3 Å, Sn at 1.8 Å, which ranks 0.17 J/m² behind: contact potential −0.53 eV and work of separation 1.53 J/m², with a bare work function of 4.37 eV for Ni₃Sn₄ and Ni–As nearest across (its joined cell's furthest atom, of As, moved 3.03 Å; less sure, for a rearranged joined cell and the start of a reaction or of mixing)", "in the same DFT with Ni₃Sn₄ ending in Sn, Ni at 0.8 Å, Sn at 1.7 Å, Sn at 2.9 Å, which ranks 0.33 J/m² behind: contact potential −0.53 eV and work of separation 1.36 J/m², with a bare work function of 4.38 eV for Ni₃Sn₄ and Ni–As nearest across (its joined cell's furthest atom, of Sn, moved 1.00 Å; less sure, for the start of a reaction or of mixing)"], "bonding": "shortest distance across 2.28 Å (Ni–As, the film's atom first); contacts within 1.17 times their covalent radii and 0.7 Å of both atoms' shortest: Ni–As 7.8 per nm² at 2.28–2.45 Å, Ni–Mn 11.0 per nm² at 2.52–2.96 Å, Sn–As 1.6 per nm² at 2.66 Å, Sn–Mn 3.1 per nm² at 2.82–3.21 Å", "magnetism": ["bulk MnAs is ferromagnetic, with 3.8 µB on Mn and 3.6 µB for each formula unit, which came lowest from 6 collinear starts in VASP's r²SCAN before it was relaxed, by 61 meV for each magnetic atom; longer and non-collinear orders weren't tried, and the real crystal's may differ", "in our DFT code's spheres, which differ from VASP's, its magnetic atoms nearest the interface have 3.5 to 3.8 µB on Mn, against 3.8 µB on Mn at the bare face; inside the slab they have 3.7 µB on Mn", "with spins started as in the bulk, the joined cell has 88.5 µB, and its parts 89.1"], "moments_of_the_structures_atoms_bohr_magnetons": [-0.25, 3.88, 3.88, -0.16, -0.18, 3.68, 3.68, -0.17, -0.16, 3.66, 3.67, -0.16, -0.14, 3.46, 3.82, -0.1, -0.25, 3.88, 3.88, -0.16, -0.18, 3.69, 3.69, -0.17, -0.16, 3.67, 3.66, -0.16, -0.15, 3.66, 3.6, -0.09, -0.25, 3.88, 3.88, -0.16, -0.18, 3.69, 3.69, -0.17, -0.16, 3.69, 3.69, -0.17, -0.13, 3.64, 3.64, -0.09, -0.0, -0.0, 0.0, -0.0, -0.0, -0.0, -0.0, -0.0, -0.0, 0.03, 0.02, 0.0, 0.0, 0.05, -0.0, -0.0, -0.0, -0.0, 0.0, -0.0, -0.0, -0.0, 0.0, 0.02, -0.0, 0.01, -0.02, 0.14, -0.0, -0.0, 0.0, -0.0, -0.0, -0.0, 0.0, -0.0, -0.0, 0.0, 0.06, 0.0, -0.0, 0.13], "structure": {"cell_A": [[3.736, 5.686, 0.0], [-7.472, 5.686, 0.0], [0.0, 0.0, 38.4]], "symbols": "As Mn Mn As As Mn Mn As As Mn Mn As As Mn Mn As As Mn Mn As As Mn Mn As As Mn Mn As As Mn Mn As As Mn Mn As As Mn Mn As As Mn Mn As As Mn Mn As Sn Sn Ni Ni Sn Sn Ni Sn Sn Ni Ni Sn Sn Ni Sn Sn Ni Ni Sn Sn Ni Sn Sn Ni Ni Sn Sn Ni Sn Sn Ni Ni Sn Sn Ni Sn Sn Ni Ni Sn Sn Ni", "substrate_atoms": 48, "positions_from_the_learned_potential_A": [[-3.74, 7.11, 7.43], [-1.87, 5.69, 8.5], [-1.87, 8.53, 8.5], [-3.74, 4.26, 9.58], [-1.87, 7.11, 10.66], [-3.74, 5.69, 11.74], [-3.74, 8.53, 11.74], [-1.87, 9.95, 12.82], [-3.74, 7.11, 13.9], [-1.87, 5.69, 14.98], [-1.87, 8.53, 14.98], [-3.74, 4.26, 16.05], [-1.87, 7.11, 17.13], [-3.74, 5.69, 18.21], [-3.74, 8.53, 18.21], [-1.87, 9.95, 19.29], [0.0, 1.42, 7.43], [-5.6, 5.69, 8.5], [-5.6, 8.53, 8.5], [-3.74, 9.95, 9.58], [-5.6, 7.11, 10.66], [-7.47, 5.69, 11.74], [0.0, 2.84, 11.74], [1.87, 4.26, 12.82], [0.0, 1.42, 13.9], [-5.6, 5.69, 14.98], [-5.6, 8.53, 14.98], [-3.74, 9.95, 16.05], [-5.6, 7.11, 17.13], [0.0, 0.0, 18.21], [-0.0, 2.84, 18.21], [1.87, 4.26, 19.29], [0.0, 7.11, 7.43], [1.87, 5.69, 8.5], [-1.87, 2.84, 8.5], [-0.0, 4.26, 9.58], [-1.87, 1.42, 10.66], [0.0, 5.69, 11.74], [-3.74, 2.84, 11.74], [-1.87, 4.26, 12.82], [0.0, 7.11, 13.9], [1.87, 5.69, 14.98], [-1.87, 2.84, 14.98], [-0.0, 4.26, 16.05], [-1.87, 1.42, 17.13], [-0.0, 5.69, 18.21], [-3.74, 2.84, 18.21], [-1.87, 4.26, 19.29], [-0.13, 0.94, 30.97], [-4.13, 5.83, 30.06], [-2.83, 10.58, 29.25], [-3.68, 8.13, 28.55], [-6.1, 7.18, 28.1], [-2.77, 6.32, 26.92], [-4.72, 7.75, 26.06], [0.79, 3.47, 25.29], [-3.32, 8.26, 24.14], [-5.75, 7.3, 23.33], [-0.26, 3.05, 22.94], [-4.07, 5.88, 22.01], [0.33, 1.4, 20.9], [-3.76, 10.26, 20.52], [-1.38, 4.73, 30.97], [2.1, 3.94, 30.06], [-0.34, 3.0, 29.25], [2.54, 6.24, 28.55], [0.12, 5.29, 28.1], [-4.02, 10.11, 26.92], [1.5, 5.85, 26.06], [-0.41, 7.33, 25.17], [-0.85, 0.79, 24.02], [0.5, 5.46, 23.53], [-1.61, 6.76, 22.94], [2.13, 3.94, 22.3], [-0.03, 5.96, 21.02], [-1.96, 1.83, 19.57], [-2.62, 8.53, 30.97], [0.85, 7.73, 30.06], [-1.58, 6.79, 29.25], [-2.44, 4.34, 28.55], [-1.12, 9.08, 28.1], [-1.53, 2.53, 26.92], [-3.48, 3.96, 26.06], [-5.45, 5.38, 25.17], [-2.0, 4.6, 24.14], [-4.38, 3.65, 23.4], [-2.88, 10.6, 22.87], [-2.5, 2.69, 21.93], [-2.13, 8.57, 21.42], [-2.42, 6.39, 20.12]], "relaxed_positions_A": [[-3.74, 7.11, 7.43], [-1.87, 5.69, 8.5], [-1.87, 8.53, 8.5], [-3.74, 4.26, 9.58], [-1.87, 7.11, 10.66], [-3.74, 5.69, 11.74], [-3.74, 8.53, 11.74], [-1.87, 9.95, 12.82], [-3.74, 7.11, 13.9], [-1.87, 5.68, 14.97], [-1.88, 8.52, 14.96], [-3.75, 4.27, 15.98], [-1.85, 7.06, 17.14], [-3.66, 5.68, 18.1], [-3.65, 8.49, 18.26], [-1.82, 10.15, 19.01], [0.0, 1.42, 7.43], [-5.6, 5.69, 8.5], [-5.6, 8.53, 8.5], [-3.74, 9.95, 9.58], [-5.6, 7.11, 10.66], [-7.47, 5.69, 11.74], [0.0, 2.84, 11.74], [1.87, 4.26, 12.82], [0.0, 1.42, 13.9], [-5.62, 5.69, 14.97], [-5.61, 8.53, 14.97], [-3.75, 9.92, 16.03], [-5.59, 7.12, 17.16], [-0.12, 0.02, 18.1], [0.01, 2.84, 18.17], [1.81, 4.14, 19.27], [0.0, 7.11, 7.43], [1.87, 5.69, 8.5], [-1.87, 2.84, 8.5], [0.0, 4.26, 9.58], [-1.87, 1.42, 10.66], [0.0, 5.69, 11.74], [-3.74, 2.84, 11.74], [-1.87, 4.26, 12.82], [0.0, 7.11, 13.9], [1.86, 5.68, 14.98], [-1.86, 2.84, 14.98], [-0.0, 4.27, 16.05], [-1.93, 1.44, 17.17], [-0.0, 5.64, 18.23], [-3.84, 2.85, 18.11], [-1.96, 4.17, 19.26], [-0.07, 0.98, 30.93], [-4.07, 5.87, 30.02], [-2.77, 10.62, 29.21], [-3.62, 8.17, 28.51], [-6.05, 7.22, 28.05], [-2.72, 6.36, 26.88], [-4.67, 7.79, 26.01], [0.84, 3.5, 25.26], [-3.24, 8.33, 24.06], [-5.68, 7.37, 23.35], [-0.22, 3.12, 22.92], [-4.01, 5.93, 21.98], [0.35, 1.42, 21.02], [-3.73, 10.32, 20.39], [-1.32, 4.77, 30.93], [2.15, 3.98, 30.02], [-0.28, 3.03, 29.21], [2.6, 6.28, 28.51], [0.18, 5.33, 28.05], [-3.96, 10.15, 26.88], [1.56, 5.89, 26.01], [-0.37, 7.36, 25.15], [-0.77, 0.82, 24.01], [0.57, 5.5, 23.54], [-1.54, 6.85, 22.87], [2.21, 3.99, 22.26], [0.03, 5.86, 21.04], [-1.95, 1.8, 19.6], [-2.56, 8.56, 30.93], [0.91, 7.77, 30.02], [-1.53, 6.82, 29.21], [-2.38, 4.38, 28.51], [-1.07, 9.12, 28.05], [-1.47, 2.57, 26.88], [-3.42, 4.0, 26.01], [-5.4, 5.41, 25.12], [-1.98, 4.67, 24.07], [-4.4, 3.65, 23.35], [-2.81, 10.66, 22.74], [-2.5, 2.66, 21.93], [-2.0, 8.64, 21.2], [-2.32, 6.32, 20.15]], "largest_force_eV_per_A": 0.045}, "notes_on_the_results": {"warnings": ["The joined cell has rearranged, moving an atom of Ni in Ni₃Sn₄ by 1.3 Å, and another search could end elsewhere.", "Alone, the slab of Ni₃Sn₄ has rearranged, moving an atom of Ni by 2.6 Å. Its bare levels are that slab's, and the work is measured against it."]}, "run_times": ["structure search with the learned potential PET-MAD and D3 (90 atoms): 118 s on 16 vCPUs (AMD EPYC).", "r²SCAN+rVV10 relaxation of a slab in our DFT code, 9 runs (42 to 90 atoms): 83 to 3,660 s each on 16 vCPUs (AMD EPYC, Intel Xeon).", "r²SCAN+rVV10 single point of a slab in our DFT code, 3 runs (90 atoms): 308 to 444 s each on 60 vCPUs (AMD EPYC, Intel Xeon).", "r²SCAN+rVV10 single point of a slab in our DFT code, 4 runs (42 to 48 atoms): 67 to 154 s each on 16 vCPUs (AMD EPYC, Intel Xeon)."]}